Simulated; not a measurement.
{"formula": "Mg2SiSe4", "space_group": "I-42m", "property": "spin–orbit splittings at the band edges", "method": {"name": "r²SCAN with spin–orbit coupling", "program": "dft", "known_error": "In our tests on 11 semiconductors with no atom heavier than tellurium, r²SCAN's split-off energies were typically 5% under the measured ones (in Carrier and Wei, arXiv:cond-mat/0403409), while its gaps are usually too narrow, and its spin splittings have had only one test against measurement (Sakano et al., arXiv:1205.3005)."}, "notes": ["The bands, and so the gap, were made self-consistent with spin–orbit coupling, with no atom moved.", "Coordinates of k are in the reciprocal axes of the conventional cell.", "The remaining notes are on the crystal's structure and ground state.", "The gap in r²SCAN+rVV10 is typically 20 to 30% too narrow, by our tests."], "caution": "The crystal's structure or ground state is in some doubt; see the notes after the results.", "values": {"r²SCAN_gap_without_the_coupling_eV": 3.28, "r²SCAN_gap_with_the_coupling_eV": 3.25, "valence_top_at": "near k = (0.54, 0, 0)", "conduction_bottom_at": "zone-boundary point k = (0, 0, 1)", "valence_spin_splitting_meV": 55, "conduction_spin_splitting_meV": 0, "conduction_spin_splitting_coefficient_α_eV_Å": "under 0.05"}, "structure": {"cell": {"a": 6.131, "c": 9.887}, "sites": [["Mg", "4d", 0, 0.5, 0.25], ["Si", "2a", 0, 0, 0], ["Se", "8i", 0.2298, 0.2298, 0.1111]], "relaxed_in": "r²SCAN+rVV10", "starting_structure": "a calculated one from the Alexandria database"}, "ground_state": {"method": "r²SCAN+rVV10", "program": "dft", "energy_above_hull_meV_per_atom": 53, "magnetic_order": "none"}, "notes_on_the_results": {"notes": ["Without the coupling, neither edge is a threefold level that lies clear of the other bands, so no split-off energy is given.", "Spins at the valence edge: the band's two branches lie 55 meV apart. The edge is a valley away from the k-points at which time reversal makes them meet, so it has no linear coefficient.", "Spins at the conduction edge: the band's two branches lie within 1 meV of each other. Near the zone-boundary point k = (0, 0, 1) they have no splitting that is linear in k, or one with a coefficient under 0.05 eV Å.", "The remaining notes are on the crystal's structure and ground state.", "The crystal lies 53 meV per atom above another structure of this formula, one from the Materials Project in space group Pnma."]}, "run_times": {"this_property": ["r²SCAN single point, 2 runs (7 atoms): 5 s (75 k-points) and 12 s (200 k-points) on 4 vCPUs (AMD EPYC).", "r²SCAN single point with band energies, 3 runs (7 atoms, 75 k-points): from 8 s (bands at 6 k-points) to 13 s (bands at 60 k-points) on 4 vCPUs (AMD EPYC), summing to 33 s.", "r²SCAN+SOC single point with band energies (7 atoms, 75 k-points, with a search for the band edges over many further k-points): 19 s on 16 vCPUs (AMD EPYC).", "Together these used 8.4 vCPU-minutes."]}}